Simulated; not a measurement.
{"formula": "C16H18ClNO3", "space_group": "P-1", "property": "band gap", "method": {"name": "HSE06, without phonons or spin–orbit coupling, but for the values that name the coupling", "program": "dft", "known_error": ""}, "notes": ["Coordinates of k are in the reciprocal axes of the conventional cell."], "values": {"band_gap_eV": 1.9, "gap_type": "indirect", "valence_top_at": "zone-boundary point k = (0.5, 0.5, 0.5)", "conduction_bottom_at": "zone-boundary point k = (0, 0.5, 0)", "least_direct_gap_eV": 2.2, "least_direct_gap_at": "zone-boundary point k = (0.5, 0.5, 0)", "band_gap_with_spin_orbit_eV": 1.9}, "structure": {"cell": {"a": 4.806, "b": 8.511, "c": 18.234, "alpha": 87.01, "beta": 87.04, "gamma": 81.01}, "sites": [["C", "2i", -0.0002, 0.2587, 0.3182], ["C", "2i", 0.0058, 0.0517, 0.1045], ["C", "2i", 0.0593, 0.1869, 0.6202], ["C", "2i", 0.1725, 0.2702, 0.2574], ["C", "2i", 0.1932, 0.9657, 0.8399], ["C", "2i", 0.1933, 0.6802, 0.9174], ["C", "2i", 0.2421, 0.6311, 0.6593], ["C", "2i", 0.2768, 0.5734, 0.3887], ["C", "2i", 0.2977, 0.1076, 0.5716], ["C", "2i", 0.344, 0.4917, 0.7008], ["C", "2i", 0.3719, 0.4341, 0.4304], ["C", "2i", 0.39, 0.6646, 0.5931], ["C", "2i", 0.3973, 0.8358, 0.822], ["C", "2i", 0.3973, 0.6917, 0.8622], ["C", "2i", 0.3978, 0.1414, 0.2417], ["C", "2i", 0.4187, 0.6101, 0.3225], ["H", "2i", 0.0485, 0.1523, 0.3537], ["H", "2i", 0.11, 0.885, 0.3702], ["H", "2i", 0.0779, 0.3384, 0.8724], ["H", "2i", 0.1336, 0.2116, 0.6734], ["H", "2i", 0.1541, 0.207, 0.0263], ["H", "2i", 0.1439, 0.3758, 0.2211], ["H", "2i", 0.1734, 0.9575, 0.088], ["H", "2i", 0.1897, 0.0787, 0.8097], ["H", "2i", 0.1816, 0.5718, 0.9504], ["H", "2i", 0.2382, 0.6671, 0.1305], ["H", "2i", 0.222, 0.079, 0.5191], ["H", "2i", 0.2318, 0.4613, 0.7514], ["H", "2i", 0.2562, 0.4092, 0.4812], ["H", "2i", 0.3118, 0.7702, 0.5599], ["H", "2i", 0.3468, 0.7171, 0.2898], ["H", "2i", 0.4, -0.0007, 0.5995], ["H", "2i", 0.4553, 0.1863, 0.5605], ["H", "2i", 0.4479, 0.4124, 0.1485], ["O", "2i", 0.0493, 0.6653, 0.4177], ["O", "2i", 0.0821, 0.6299, 0.1588], ["O", "2i", 0.4335, 0.0126, 0.277], ["N", "2i", -0.0014, 0.8066, 0.9318], ["Cl", "2i", 0.4245, 0.2612, 0.9449]], "relaxed_in": "r²SCAN+rVV10", "starting_structure": "a measured one from the Crystallography Open Database"}, "ground_state": {"method": "r²SCAN+rVV10", "program": "dft", "energy_above_hull_meV_per_atom": 194, "band_gap_eV": 1.36, "magnetic_order": "none"}, "notes_on_the_results": {"notes": ["Spin–orbit coupling doesn't change the gap in r²SCAN on this structure, and so is taken not to change HSE06's."]}, "run_times": {"this_property": ["HSE06 single point with band energies (78 atoms, 15 k-points, bands at 7 k-points): 50 s on 32 vCPUs (Intel Xeon).", "r²SCAN single point, 2 runs (78 atoms): 17 s (18 k-points) and 38 s (56 k-points) on 16 vCPUs (Intel Xeon).", "r²SCAN single point with band energies, 2 runs (78 atoms, 18 k-points): 26 s (bands at 30 k-points) and 31 s (bands at 73 k-points) on 16 vCPUs (Intel Xeon).", "r²SCAN+SOC single point with band energies (78 atoms, 18 k-points, with a search for the band edges over many further k-points): 47 s on 16 vCPUs (Intel Xeon).", "Together these used 69 vCPU-minutes.", "Of these, the runs added for a study of the band edges with spin–orbit coupling (methods run: r²SCAN, r²SCAN+SOC) used 42 vCPU-minutes.", "A calculation may also rest on runs that weren't added for it."]}}